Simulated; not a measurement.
{"formula": "Ca2AuZnN", "space_group": "P2_1/m", "property": "electric field gradients and quadrupole couplings", "method": {"name": "r²SCAN", "program": "dft", "known_error": "These runs use's own PAW data, which differ from the ground state's."}, "notes": ["The gradients are for atoms at rest. Vzz is the tensor's principal value of largest size. A coupling is the size of eQVzz/h, for the isotope's tabulated quadrupole moment Q (Stone, IAEA, INDC(NDS)-0833, 2021). A site's number counts its element's sites in the structure's order.", "Spin–orbit coupling is left out, which can move the gradients at and beside Au. In our tests it moved some heavy elements' by next to nothing, and Bi's in Bi₂Se₃ by over half."], "caution": "Some of these results are doubtful; see the notes after them.", "values": {"sites": {"Ca1": {"Vzz_1e21_V_per_m2": 2.72, "asymmetry": 0.62, "isotope": "43Ca", "quadrupole_coupling_size_MHz": 2.69, "highest_NQR_line_MHz": 0.552}, "Ca2": {"Vzz_1e21_V_per_m2": 1.2, "asymmetry": 0.09, "isotope": "43Ca", "quadrupole_coupling_size_MHz": 1.19, "highest_NQR_line_MHz": 0.254}, "Au": {"Vzz_1e21_V_per_m2": 28.9, "asymmetry": 0.3, "Vzz_axis": "at 87° to its shortest bond (to Zn)", "isotope": "197Au", "quadrupole_coupling_size_MHz": 383, "highest_NQR_line_MHz": 194}, "Zn": {"Vzz_1e21_V_per_m2": -10.6, "asymmetry": 0.2, "isotope": "67Zn", "quadrupole_coupling_size_MHz": 31.2, "highest_NQR_line_MHz": 9.29}, "N": {"Vzz_1e21_V_per_m2": 3.09, "asymmetry": 0.49, "isotope": "14N", "quadrupole_coupling_size_MHz": 1.53, "highest_NQR_line_MHz": 1.33}}}, "structure": {"cell": {"a": 7.33, "b": 3.638, "c": 7.796, "beta": 112.32}, "sites": [["Ca", "2e", 0.126, 0.25, 0.3722], ["Ca", "2e", 0.1991, 0.25, 0.9927], ["Au", "2e", 0.6713, 0.25, 0.2919], ["Zn", "2e", 0.5632, 0.25, 0.6438], ["N", "2e", 0.8432, 0.25, 0.8145]], "relaxed_in": "r²SCAN", "starting_structure": "a calculated one from the Alexandria database"}, "ground_state": {"method": "r²SCAN", "program": "dft", "energy_above_hull_meV_per_atom": 53, "magnetic_order": "none"}, "notes_on_the_results": {"notes": ["By Löwdin's projections in the DFT code, Au's d orbitals hold 9.75 electrons, and dxy + dx²−y² − (dxz + dyz)/2 − dz² is −0.02, with z along the axis of Vzz. These counts move charge from anions to cations, so they compare only between sites with like neighbours, and to about 0.03 electron. A positive imbalance makes Vzz more positive, but uneven p orbitals, which aren't counted, often outweigh it.", "The gradient at Au is less sure than the known error says. Those of linear gold(I) were 11 to 38% too small, and those of square-planar gold(III) up to 1.9 mm/s off, most of all where the measured one is near zero.", "At Ca1, Ca2, Zn and N, a coarser mesh of k-points may change the gradient by up to a quarter, or by 0.04 × 10²¹ V/m² where it is small."]}, "run_times": {"this_property": ["r²SCAN single point with electric field gradients (10 atoms, 1,980 k-points): 93 s on 16 vCPUs (Intel Xeon).", "r²SCAN single point with electric field gradients on a coarser k-mesh as a check (10 atoms, 980 k-points): 1.8 min on 4 vCPUs (Intel Xeon).", "r²SCAN single point (10 atoms, 448 k-points): 16 s on 16 vCPUs (AMD EPYC).", "Together these used 36 vCPU-minutes."]}}